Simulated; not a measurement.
{"material": "amorphous SiO₂/largely crystalline HfO₂ with an oxide layer of 50% Tb and 50% Tm", "family": "dipole layers between amorphous silica and largely crystalline hafnia", "design": {"dopant": "Tb", "codopant": "Tm", "share": 50}, "added_cations_1e14_per_cm2": {"Tb": 3.63, "Tm": 3.63}, "method": "Learned potentials made this structure. NEP89 quenched the two films, and PET-MAD relaxed them, and then, with every mass set to 25 u, melted the middle of the stack at 5000 K, held it at 3200 K for 4.5 ps, cooled it to 1400 K in 9 ps and then to 100 K, and relaxed it. r²SCAN in our DFT code at 500 eV (PAW, Γ point, dipole correction) then relaxed it for up to 12 steps, towards 0.12 eV/Å. Atoms tagged 0 stayed where the potentials put them, and those tagged 2 moved as one body. The undoped stacks' and crystalline oxides' values were calculated beforehand in our DFT code, with the same PAW files. A threshold shift is the vacuum step of a blank, which is the same stack with a layer of HfO₂, less this stack's. The learned potential is poor for open 4f shells, so it melted Y in place of Tb, and only the DFT relaxation tells the two apart. There Tb is trivalent, with its 4f electrons held in the core, so their levels are left out of the gap. The learned potential is poor for open 4f shells, so it melted Lu in place of Tm, and only the DFT relaxation tells the two apart. There Tm is trivalent, with its 4f electrons held in the core, so their levels are left out of the gap.", "check_against_measurements": "This method missed its check: for six elements, differences between mean shifts were 0.32 V off, where 0.25 was allowed and predicting no change gives 0.44. That supports a large change's direction, and not its size. The other quantities are unchecked. No measured shift was compared for Tb. No measured shift was compared for Tm.", "limits": "There is no silicon channel, gate metal or fixed charge, and the layer was put at the interface by hand. The potentials have no explicit long-range electrostatics. PET-MAD's energies favour large dipoles more than r²SCAN's do, so it probably exaggerates differences between layers. The slab's free faces can set its gap. The melt's height is fixed by an assumed volume for each oxide, which the added thickness mostly repeats.", "note": "This is one small glass. Its step scatters from glass to glass by 0.6 to 1.2 V, depending on the layer, so only the mean of many is a prediction. A state's shares are as our DFT code divides it among the atoms, and another division would give other shares.", "caution": "Some of these results are doubtful; see the notes after them.", "zero_of_the_shifts": "The blank only adds HfO₂ to HfO₂, which should shift nothing, yet its vacuum step lies 0.26 ± 0.05 V from that of the stack with no layer, for an unknown cause. So the zero of these shifts is unsure by about that much, and those from the blank were mostly more negative than the measured ones.", "threshold_shift_of_all_cells_V": {"mean": -0.295, "standard_error": 0.077, "cells": 128, "mean_from_the_stack_with_no_layer": -0.03}, "r2SCAN": {"vacuum_step_hafnia_less_silica_eV": -0.352, "slab_gap_eV": 4.035, "highest_filled_state_shares": {"O": 0.94, "Si": 0.02, "Hf": 0.01, "Tb": 0.01, "Tm": 0.03}, "lowest_empty_state_shares": {"O": 0.69, "Si": 0.21, "Hf": 0.05, "Tb": 0.02, "Tm": 0.02}, "threshold_shift_V": -0.599, "largest_force_left_eV_per_angstrom": 0.113, "dopants": {"Tb": {"effective_coordination_number": 6.22, "oxygen_bond_angstrom": 2.323, "share_of_its_oxygens_on_Si": 0.22, "share_of_its_oxygens_on_Hf": 0.78}, "Tm": {"effective_coordination_number": 4.99, "oxygen_bond_angstrom": 2.192, "share_of_its_oxygens_on_Si": 0.44, "share_of_its_oxygens_on_Hf": 0.56}}, "Si_O_Si_bridges": 44, "oxygens_on_one_Si": 8, "O_O_bonds": 0}, "structure_from_the_learned_potentials": {"cell_angstrom": [10.5, 10.5, 29.0], "elements": "O O O O Si O O Si O O O Si O O Si O O Si O O O O O O O O O O Si O Si O Si O O Si O Si O O O O Si O Si O O Si O O Si Si Si O O Si O O O O O Si Si O Si Si O Si Si Si O O O O O O O O O O Hf Hf Hf Hf Hf O Hf O O Hf Hf O O O O O O O O Hf O O O Hf Hf O Hf O O Hf Hf O Hf O O Hf O O O O O O Hf O O Hf Hf Hf O O Hf Hf Hf O Hf O O O O O O O O O O O O Tb O O O Tm Tm Tm Tb Tm O O O Tb O Tb O O", "tags": "01000010101100001000110010110110011101110110101010101000111111100011011021212121222121112212122222112212122111122221211112211211211122221111122111111111111111111111", "positions_angstrom": [[1.927, 1.31, 7.546], [7.605, 6.706, 14.301], [3.949, 4.829, 5.775], [0.362, 1.265, 5.425], [1.901, 1.433, 5.913], [4.692, 8.739, 5.291], [6.517, 4.948, 12.528], [2.369, 4.428, 5.905], [8.844, 9.673, 12.768], [0.579, 6.617, 7.349], [2.328, 6.986, 9.926], [5.779, 5.117, 11.12], [9.398, 4.539, 7.126], [5.057, 4.369, 7.976], [8.849, 8.543, 5.97], [2.846, 0.21, 5.399], [0.754, 9.074, 13.876], [0.757, 1.27, 8.662], [10.086, 7.746, 5.249], [2.122, 8.178, 5.77], [0.483, 3.459, 12.307], [9.097, 5.173, 12.723], [7.41, 8.107, 5.338], [7.438, 3.297, 8.351], [4.559, 0.422, 12.386], [5.612, 6.641, 6.584], [4.771, 7.764, 9.214], [0.794, 6.109, 11.77], [5.364, 5.053, 6.545], [0.837, 5.403, 14.2], [3.555, 1.654, 12.973], [6.166, 9.104, 7.409], [8.04, 3.655, 6.874], [2.589, 1.999, 11.722], [0.284, 5.172, 9.458], [9.701, 8.943, 8.991], [9.86, 1.13, 7.858], [10.248, 10.291, 13.467], [2.675, 1.067, 14.2], [0.735, 2.138, 9.986], [2.357, 2.89, 5.351], [8.524, 9.57, 9.983], [7.759, 5.271, 13.601], [6.804, 4.389, 6.064], [0.986, 2.102, 11.615], [1.598, 4.3, 7.36], [3.911, 8.573, 11.488], [5.981, 8.136, 6.101], [6.528, 9.316, 11.829], [1.528, 5.65, 5.15], [5.016, 9.777, 11.341], [9.491, 1.085, 6.271], [6.227, 4.074, 9.073], [8.904, 10.156, 5.819], [3.611, 9.394, 7.597], [0.962, 7.053, 5.831], [5.596, 3.537, 10.525], [0.499, 10.009, 9.011], [10.25, 7.678, 9.844], [0.312, 0.78, 12.272], [6.694, 5.492, 9.806], [7.961, 10.137, 11.404], [3.817, 7.303, 10.433], [8.875, 8.168, 7.545], [4.966, 9.235, 8.488], [0.256, 5.11, 7.864], [4.45, 6.009, 11.196], [0.218, 4.999, 12.813], [3.306, 9.262, 5.997], [0.791, 6.527, 10.239], [5.115, 10.247, 9.761], [8.444, 2.309, 6.051], [2.568, 6.632, 23.788], [0.56, 0.41, 17.968], [2.564, 1.383, 23.791], [2.397, 10.06, 16.414], [6.066, 9.072, 23.846], [7.667, 2.85, 17.198], [4.313, 1.423, 21.836], [0.634, 8.329, 18.369], [9.567, 5.261, 22.316], [4.316, 2.676, 23.421], [0.818, 7.925, 23.418], [7.683, 6.61, 19.791], [7.815, 7.925, 23.418], [4.211, 8.245, 17.968], [0.938, 6.778, 19.692], [9.572, 0.219, 20.154], [7.816, 1.425, 21.836], [0.817, 2.675, 23.419], [0.754, 1.637, 19.66], [2.567, 9.073, 23.85], [1.096, 5.48, 18.21], [0.818, 4.146, 22.03], [0.812, 1.424, 21.834], [2.567, 3.824, 23.848], [9.565, 6.629, 23.788], [7.814, 6.675, 21.834], [4.141, 2.941, 18.024], [2.491, 9.518, 18.388], [6.065, 6.632, 23.788], [9.567, 3.821, 23.842], [10.102, 2.978, 15.9], [2.569, 0.011, 22.321], [9.498, 9.503, 17.883], [6.066, 1.383, 23.791], [6.066, 5.262, 22.317], [2.596, 5.505, 20.252], [9.606, 5.896, 20.176], [6.035, 9.496, 18.456], [4.389, 1.689, 19.671], [7.816, 9.398, 22.03], [6.066, 0.012, 22.321], [9.567, 9.069, 23.842], [6.067, 3.823, 23.845], [7.875, 1.552, 19.662], [4.314, 6.673, 21.831], [6.152, 0.212, 20.193], [6.019, 7.98, 19.77], [2.406, 0.241, 20.028], [8.283, 8.077, 18.581], [4.316, 4.146, 22.031], [4.316, 7.924, 23.418], [9.512, 2.762, 19.519], [6.189, 2.691, 19.646], [7.817, 2.676, 23.419], [8.349, 2.221, 15.498], [4.612, 7.326, 16.192], [4.316, 9.396, 22.032], [2.613, 8.02, 19.883], [2.636, 4.166, 18.642], [4.283, 6.862, 19.697], [9.568, 0.011, 22.319], [0.82, 9.398, 22.032], [2.567, 5.261, 22.318], [7.816, 4.148, 22.029], [6.392, 8.614, 16.582], [4.063, 5.623, 18.114], [5.969, 5.472, 20.153], [9.909, 0.701, 14.782], [1.253, 2.853, 17.914], [9.567, 1.379, 23.791], [0.815, 6.672, 21.834], [7.819, 5.422, 18.204], [7.652, 3.75, 14.326], [7.059, 0.975, 14.426], [4.384, 0.184, 18.323], [9.777, 4.245, 17.7], [7.602, 1.182, 11.452], [2.581, 2.768, 20.102], [9.187, 8.727, 16.076], [6.536, 2.395, 12.833], [2.864, 9.355, 14.513], [0.544, 7.127, 15.32], [1.258, 1.516, 16.065], [7.884, 6.871, 16.55], [5.9, 5.845, 16.27], [9.688, 5.927, 16.319], [4.873, 8.585, 14.554], [6.986, 9.218, 14.471], [2.665, 7.412, 15.592], [5.969, 4.233, 17.949], [4.578, 2.8, 13.331], [7.771, 0.211, 18.062]]}, "structure_after_r2SCAN": {"cell_angstrom": [10.5, 10.5, 29.0], "elements": "O O O O Si O O Si O O O Si O O Si O O Si O O O O O O O O O O Si O Si O Si O O Si O Si O O O O Si O Si O O Si O O Si Si Si O O Si O O O O O Si Si O Si Si O Si Si Si O O O O O O O O O O Hf Hf Hf Hf Hf O Hf O O Hf Hf O O O O O O O O Hf O O O Hf Hf O Hf O O Hf Hf O Hf O O Hf O O O O O O Hf O O Hf Hf Hf O O Hf Hf Hf O Hf O O O O O O O O O O O O Tb O O O Tm Tm Tm Tb Tm O O O Tb O Tb O O", "tags": "01000010101100001000110010110110011101110110101010101000111111100011011021212121222121112212122222112212122111122221211112211211211122221111122111111111111111111111", "positions_angstrom": [[1.927, 1.31, 7.546], [7.757, 6.738, 14.106], [3.949, 4.829, 5.775], [0.362, 1.265, 5.425], [1.901, 1.433, 5.913], [4.692, 8.739, 5.291], [6.566, 5.02, 12.44], [2.369, 4.428, 5.905], [8.914, 9.685, 12.587], [0.579, 6.617, 7.349], [2.358, 7.064, 9.841], [5.776, 5.18, 11.075], [9.398, 4.539, 7.126], [5.057, 4.369, 7.976], [8.849, 8.543, 5.97], [2.846, 0.21, 5.399], [0.832, 9.05, 13.643], [0.757, 1.27, 8.662], [10.086, 7.746, 5.249], [2.122, 8.178, 5.77], [0.558, 3.492, 12.255], [9.186, 5.229, 12.49], [7.41, 8.107, 5.338], [7.438, 3.297, 8.351], [4.682, 0.554, 12.27], [5.612, 6.641, 6.584], [4.81, 7.789, 9.234], [0.958, 6.136, 11.714], [5.364, 5.053, 6.545], [0.86, 5.452, 14.122], [3.614, 1.726, 12.872], [6.166, 9.104, 7.409], [8.04, 3.655, 6.874], [2.658, 2.052, 11.607], [0.302, 5.202, 9.45], [9.716, 8.947, 8.964], [9.86, 1.13, 7.858], [10.325, 10.266, 13.289], [2.744, 1.033, 14.034], [0.76, 2.21, 9.923], [2.357, 2.89, 5.351], [8.506, 9.589, 9.865], [7.879, 5.294, 13.423], [6.804, 4.389, 6.064], [1.053, 2.154, 11.539], [1.598, 4.3, 7.36], [3.91, 8.67, 11.465], [5.981, 8.136, 6.101], [6.568, 9.345, 11.726], [1.528, 5.65, 5.15], [5.063, 9.84, 11.283], [9.491, 1.085, 6.271], [6.234, 4.095, 9.063], [8.904, 10.156, 5.819], [3.611, 9.394, 7.597], [0.962, 7.053, 5.831], [5.594, 3.581, 10.513], [0.514, 10.026, 9.011], [10.27, 7.703, 9.838], [0.376, 0.813, 12.139], [6.671, 5.539, 9.744], [7.987, 10.175, 11.282], [3.818, 7.366, 10.433], [8.875, 8.168, 7.545], [4.966, 9.235, 8.488], [0.256, 5.11, 7.864], [4.449, 6.073, 11.193], [0.295, 5.044, 12.724], [3.306, 9.262, 5.997], [0.839, 6.566, 10.198], [5.116, 10.297, 9.706], [8.444, 2.309, 6.051], [2.629, 6.532, 23.521], [0.637, 0.312, 17.728], [2.625, 1.282, 23.524], [2.444, 9.908, 16.149], [6.126, 8.972, 23.579], [7.784, 2.772, 16.951], [4.374, 1.322, 21.569], [0.712, 8.195, 18.015], [9.627, 5.161, 22.049], [4.377, 2.575, 23.153], [0.878, 7.824, 23.151], [7.74, 6.501, 19.538], [7.876, 7.825, 23.151], [4.28, 8.137, 17.717], [1.006, 6.677, 19.406], [9.632, 0.088, 19.872], [7.876, 1.325, 21.568], [0.877, 2.574, 23.152], [0.821, 1.544, 19.422], [2.627, 8.972, 23.583], [1.209, 5.413, 17.909], [0.878, 4.046, 21.763], [0.873, 1.323, 21.567], [2.627, 3.723, 23.581], [9.625, 6.529, 23.521], [7.874, 6.574, 21.566], [4.173, 2.81, 17.761], [2.575, 9.406, 18.127], [6.125, 6.531, 23.521], [9.627, 3.72, 23.574], [10.217, 2.957, 15.656], [2.629, -0.089, 22.054], [9.557, 9.444, 17.684], [6.126, 1.282, 23.524], [6.126, 5.161, 22.05], [2.656, 5.411, 19.983], [9.679, 5.769, 19.882], [6.093, 9.404, 18.22], [4.442, 1.586, 19.413], [7.876, 9.297, 21.763], [6.127, -0.089, 22.053], [9.627, 8.969, 23.574], [6.127, 3.723, 23.578], [7.927, 1.46, 19.412], [4.374, 6.572, 21.564], [6.208, 0.112, 19.936], [6.083, 7.871, 19.506], [2.476, 0.146, 19.763], [8.375, 7.991, 18.374], [4.376, 4.045, 21.764], [4.376, 7.823, 23.151], [9.569, 2.644, 19.306], [6.247, 2.583, 19.358], [7.877, 2.575, 23.152], [8.482, 2.188, 15.253], [4.711, 7.258, 15.92], [4.377, 9.295, 21.764], [2.665, 7.921, 19.607], [2.708, 4.063, 18.393], [4.351, 6.75, 19.429], [9.628, -0.09, 22.051], [0.88, 9.297, 21.765], [2.627, 5.16, 22.051], [7.876, 4.047, 21.762], [6.46, 8.529, 16.366], [4.138, 5.515, 17.842], [6.013, 5.369, 19.888], [9.974, 0.635, 14.622], [1.29, 2.763, 17.714], [9.627, 1.278, 23.524], [0.876, 6.572, 21.567], [7.846, 5.33, 17.954], [7.8, 3.763, 14.111], [7.132, 0.981, 14.213], [4.442, 0.08, 18.063], [9.832, 4.17, 17.5], [7.635, 1.217, 11.297], [2.651, 2.683, 19.872], [9.244, 8.683, 15.858], [6.552, 2.427, 12.695], [2.978, 9.278, 14.217], [0.623, 7.165, 15.319], [1.344, 1.442, 15.872], [7.935, 6.807, 16.346], [5.977, 5.762, 15.958], [9.736, 5.879, 16.153], [5.009, 8.553, 14.303], [7.13, 9.207, 14.31], [2.801, 7.35, 15.278], [6.016, 4.12, 17.649], [4.599, 2.889, 13.277], [7.82, 0.121, 17.81]]}, "notes_on_the_results": {"known_limit": "Where our DFT code holds a lanthanide's 4f shell in the core, it uses pslibrary's PAW files with an added f projector. That projector was set by agreement with VASP, so a repeat in VASP isn't wholly independent. "}, "run_times": ["melt and quench of 2 cells with the learned potential PET-MAD, 64 runs (164 atoms): 1,967 to 5,433 s each on 4 vCPUs (AMD EPYC, Intel Xeon).", "r²SCAN relaxation in our DFT code, 128 runs (164 atoms): 155 to 978 s each on 16 vCPUs (AMD EPYC, Intel Xeon).", "HSE06 single point in our DFT code, 4 runs (164 atoms): 608 to 1,750 s each on 16 vCPUs (AMD EPYC, Intel Xeon)."]}